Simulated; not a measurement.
{"formula": "Rh2SbTe2", "space_group": "P6_3/mmc", "property": "optical response and colour of a metal", "method": {"name": "r²SCAN+rVV10", "program": "dft", "known_error": "In our tests on 21 metals, its reflectance near 633 nm missed the measured one by 4 percentage points in the median, but by 19 to 28 in copper, TiN and AuAl₂, and in an earlier test by 38 in VN."}, "notes": ["The spectrum is that of independent particles, without local fields or spin–orbit coupling. The free electrons' damping isn't calculated, but taken as 0.1 eV. The transitions between bands are smeared by 0.1 eV, and their lifetimes, which would smooth peaks and dips, are left out.", "A reflectance is a flat surface's at normal incidence, and the colour is that of its mirror reflection in daylight. They and ε are means over polarisations. The film is free-standing and has that mean ε, and the sunlight is AM1.5G. The sphere is far smaller than the wavelength, and a value for a range is a mean over photon energy. The dip is the lowest clear local minimum from 390 to 750 nm, and its place is only rough.", "Local fields would change ε most for light polarised perpendicular to its layers.", "The lowest plasmon is taken as the first energy at which ε₁ rises through zero with an ε₂ under 2, or under 5 if that zero is sharp. The strongest peak of energy loss can lie far higher. Over 8 eV ε₁ often grazes zero, so the plasmon can be many eV wide, and another zero could have counted. Its energy hasn't been tested against measurement."], "values": {"unscreened_plasma_energy_of_free_electrons_eV": 4.3, "least_unscreened_plasma_energy_over_polarisations_eV": 3.11, "polarisation_of_plasmon_and_onset": "across c", "lowest_plasmon_eV": 18.44, "interband_onset_eV": null, "reflectance_percent": {"450 nm": 47, "550 nm": 52, "633 nm": 59, "650 nm": 61}, "permittivity_at_633_nm": {"ε1": -6.2, "ε2": 16}, "dip_in_reflectance": {"wavelength_nm": 420, "reflectance_percent": 45}, "interband_ε2": {"0.5 eV": 49, "0.75 eV": 35, "1 eV": 39, "1.25 eV": 36, "1.5 eV": 26, "2 eV": 15, "3 eV": 13, "5 eV": 6.1}, "plasmonic_quality_−ε1/ε2_at_633_nm": 0.38, "colour_CIELAB": {"L*": 77, "a*": 2, "b*": 5, "C*": 6}, "sunlight_absorbed_by_an_opaque_piece_percent": 41, "daylight_through_a_10_nm_film_percent": 29, "width_of_hyperbolic_range_eV": 0.0, "absorption_of_a_small_sphere_in_water_um2_per_um3": {"400 to 700 nm": 18, "700 to 1350 nm": 4.9}, "mean_interband_ε2_from_800_to_2500_nm": 36}, "structure": {"cell": {"a": 3.94, "c": 16.426}, "sites": [["Rh", "4e", 0, 0, 0.1648], ["Sb", "2c", "1/3", "2/3", 0.25], ["Te", "4f", "1/3", "2/3", 0.5813]], "relaxed_in": "r²SCAN+rVV10", "starting_structure": "a calculated one from the Alexandria database"}, "ground_state": {"method": "r²SCAN+rVV10", "program": "dft", "energy_above_hull_meV_per_atom": 46, "magnetic_order": "none"}, "notes_on_the_results": {"notes": ["The free electrons' plasma energy is 4.30 eV (4.8 across c and 3.1 along c). The plasmon is given for light polarised across c, where the crystal conducts best. That polarisation's ε₁ first rises through zero at 0.83 eV, but with an ε₂ of 43 that is too damped to count as a plasmon. The lowest zero that is sharp, or has little loss, is the plasmon at 18.44 eV.", "Up to 8 eV, the mean ε₂ of the transitions between bands has a local peak of 6.9 at 5.7 eV. For light polarised across c, the ε₂ of the transitions between bands is already over 1 at 0.3 eV, the lowest energy that is looked at, so no onset is given. A clear window, in which it stays under 1 just above the plasmon, is looked for only where the plasmon lies under 5 eV.", "At 633 nm, by axis, ε is −8.3 + 17i across c and −2.0 + 14i along c. Depending on the polarisation, it reflects 62% across c and 51% along c, a contrast of 11 points.", "The absorption of a small sphere of it in water has no strong, clear peak between 0.5 and 5 eV, but rises to 83 μm² per μm³ by 5 eV. The sphere's plasmon needs ε₁ near −3.5 and a small ε₂.", "From 2.43 eV to 4.58 eV, ε₁ is negative for one polarisation and positive for another, and that is the widest of several such stretches. But to count as hyperbolic it has to be larger in size than ε₂ in both, and no such range is 0.05 eV wide. Within that stretch it comes nearest at 3.68 eV, where ε is −4.3 + 9.8i across c and 3.6 + 10i along c."]}, "run_times": {"this_property": ["r²SCAN+rVV10 single point with independent-particle optics (10 atoms, 363 k-points, 166 bands, k·p interpolation between the k-points): 2.2 min on 4 vCPUs (AMD EPYC)."]}}